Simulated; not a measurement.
{"formula": "Zn2FeCr3O8", "space_group": "R-3m", "property": "magnetic ordering temperature, exchange couplings and magnons", "method": {"name": "r²SCAN linear response, with a classical Monte Carlo", "program": "The DFT code and UppASD 6.0.2"}, "notes": ["These values belong to the calculated collinear order, which may well not be the real one, and another order would have others.", "The spins are turned slightly, with all the electrons free to relax, and the energy is mapped on E = −Σ J e·e over pairs of unit vectors, so a positive J favours parallel spins.", "The response leaves out the U with which the crystal was relaxed.", "The model leaves out anisotropy, which can hold a collinear order against a small gain.", "The Curie–Weiss temperature is much rougher than an ordering temperature, and can have the wrong sign where couplings compete.", "A coupling's neighbours are the number of such pairs that an atom of its first site has, on average.", "An element's sites are numbered as they come in the structure.", "The remaining notes are on the crystal's structure and ground state.", "In our tests on oxides, the gap in r²SCAN with a U missed measured ones by 0.5 eV on average, and was about as often too wide as too narrow.", "r²SCAN+U can choose the wrong magnetic order, or give one to a crystal that really has none."], "caution": "Some of these results are doubtful; see the notes after them.", "values": {"neel_temperature_K": null, "mean_field_temperature_K": null, "curie_weiss_temperature_K": -262, "model_keeps_the_order": false, "magnon_bandwidth_meV": null, "mean_spins_with_what_they_induce_μB": {"Fe": 4.91, "Cr": 2.93}, "chief_couplings": [{"pair": "Cr–Cr", "distance_Å": 2.95, "neighbours": 2.67, "spins": "opposed", "J_meV": -8.9}, {"pair": "Cr–Cr", "distance_Å": 2.95, "neighbours": 1.33, "spins": "parallel", "J_meV": -5.4}, {"pair": "Cr–Cr", "distance_Å": 5.91, "neighbours": 2, "spins": "67% opposed", "J_meV": -0.39}, {"pair": "Cr–Cr", "distance_Å": 5.91, "neighbours": 8, "spins": "67% opposed", "J_meV": -0.24}, {"pair": "Cr–Cr", "distance_Å": 5.91, "neighbours": 2, "spins": "67% opposed", "J_meV": 0.15}, {"pair": "Fe–Cr", "distance_Å": 2.96, "neighbours": 6, "spins": "67% opposed", "J_meV": -11.9}, {"pair": "Fe–Cr", "distance_Å": 5.12, "neighbours": 12, "spins": "33% opposed", "J_meV": {"from": -0.21, "to": -0.09}}, {"pair": "Fe–Cr", "distance_Å": 6.6, "neighbours": 12, "spins": "67% opposed", "J_meV": -0.19}, {"pair": "Fe–Fe", "distance_Å": 5.91, "neighbours": 12, "spins": "67% opposed", "J_meV": -1.3}]}, "structure": {"cell": {"a": 5.903, "c": 14.512}, "sites": [["Zn", "6c", 0, 0, 0.3755], ["Fe", "3a", 0, 0, 0], ["Cr", "9d", 0.5, 0, 0.5], ["O", "6c", 0, 0, 0.239], ["O", "18h", 0.1529, 0.8471, 0.0883]], "relaxed_in": "r²SCAN+U (U = 2.5 eV on Fe and 1 eV on Cr)", "starting_structure": "a calculated one from the Materials Project"}, "ground_state": {"method": "r²SCAN+U", "program": "dft", "energy_above_hull_meV_per_atom": 1, "magnetic_order": "antiferromagnetic"}, "notes_on_the_results": {"notes": ["In this calculation it is an insulator. The moment on O2 (0.12 μB) counts as induced, and not as a spin. Induced moments are by Hirshfeld's partitioning.", "All of one atom's couplings add up to: Fe +32.6, Cr +27.0 meV. In such a sum each counts as positive where it favours this order. The model fades them out between 7 and 14 Å, and each sum is of the faded ones, though the chief couplings are given whole. Pairs that the crystal's symmetry relates have different couplings in this order, which no Heisenberg model on a rigid lattice would give. One cause may be that the order strains the cell, so that the pairs' lengths differ from those listed by up to 0.03 Å. The couplings are therefore averaged, and then add up to: Fe +29.5, Cr +19.3 meV. In the model, parallel spins lie 44 meV per spin above this order, with the structure held.", "Cooled in UppASD, the model ends in a spiral or canted state, 0.74 meV per spin below this order. That gain is 6.3% of the cooled state's energy. In that state the Cr–Cr pairs at 2.95 Å that are opposed in this order have a mean cosine of −0.12, and the Fe–Cr pairs at 2.96 Å that are parallel in this order have a mean cosine of −0.47. That is for the averaged couplings. With those that were calculated, a small turn lowers this order's energy.", "In a classical Monte Carlo (UppASD) the cooled state orders at 17 K, against 107 K in mean field. Since that state isn't the collinear order that was calculated, neither of its temperatures is given as a value. Couplings from small turns may not hold so far from the calculated order, so they suggest only that turning some spins would lower it. Many other orders have almost the same energy, and the order in which the simulated sample began may only be frozen in, so the Monte Carlo's figure is an upper bound.", "The response is on a k-mesh of 64 points, with a smearing of 0.05 eV.", "With the same couplings, quantum spins that all had one S would have mean-field and Curie–Weiss temperatures (S + 1)/S times as large as these classical ones. But the model's moments differ in size, and if the real spins do too, no such factor holds.", "For Cr, Mn, Fe and Ni, r²SCAN's couplings are usually too strong (judging by Alaei et al., arXiv:2504.15764). Classical spins order too low, which partly hides that in the temperature.", "The remaining notes are on the crystal's structure and ground state.", "In its magnetic order, a distortion strains the crystal by up to 0.2% and shifts atoms by up to 0.01 Å, which is averaged out in the structure that is given."]}, "run_times": {"this_property": ["r²SCAN single point (28 atoms, 60 k-points, spin-polarised, light settings): 13 s on 16 vCPUs (AMD EPYC).", "r²SCAN single point with exchange couplings (28 atoms, 64 k-points, spin-polarised): 5.6 min on 16 vCPUs (Intel Xeon).", "UppASD, classical Heisenberg Monte Carlo temperature scan with the model's ground state (8 spins and 1,224 couplings per cell, supercells of some thousands of spins): 7.7 min on 2 vCPUs (AMD EPYC).", "Together these used 1.8 vCPU-hours."]}}